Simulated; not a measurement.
{"formula": "CaRhAsF", "space_group": "P4/nmm", "property": "Bader charges", "method": {"name": "r²SCAN, with Bader's analysis of the density", "program": "our DFT code", "known_error": "In our tests on over 100 crystals, our DFT code's and VASP's mean charges of an element differed by 0.01 e in the median, and by about 0.3 e at most, in perchlorates, where our DFT code's match a calculation with all the electrons."}, "notes": ["A Bader charge is not an oxidation state: in a salt it's usually smaller, and in an alloy it also counts how the atoms share the space.", "Our own script averages the atoms' charges, and gives any maximum of the density on a bond between two like atoms of a non-metal or metalloid to those atoms.", "Electrons between the atoms, as in an electride, count as an atom's unless the density has a maximum there."], "values": {"mean_charges_e": {"Ca": 1.59, "Rh": -0.32, "As": -0.4, "F": -0.87}, "mean_basin_volumes_Å3": {"Ca": 12.5, "Rh": 18.0, "As": 22.3, "F": 13.4}}, "structure": {"origin_choice": 2, "cell": {"a": 4.017, "c": 8.199}, "sites": [["Ca", "2c", 0.25, 0.25, 0.3482], ["Rh", "2a", 0.75, 0.25, 0], ["As", "2c", 0.25, 0.25, 0.8314], ["F", "2b", 0.75, 0.25, 0.5]], "relaxed_in": "r²SCAN", "starting_structure": "a calculated one from the Alexandria database"}, "ground_state": {"method": "r²SCAN", "program": "our DFT code", "energy_above_hull_meV_per_atom": 2, "magnetic_order": "none"}, "run_times": {"this_property": ["Our DFT code, r²SCAN single point with Bader charges (8 atoms, 648 k-points): 19 s on 4 vCPUs (AMD EPYC)."]}}